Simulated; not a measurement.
{"formula": "CrNi5Ir2", "space_group": "Pbam", "property": "relaxed structure and formation energy", "method": {"name": "r²SCAN", "program": "dft", "known_error": "On magnetic metals in our tests, it missed measured formation enthalpies by 0.08 eV per atom and volumes by 2% on average. Its competing phases and elements may have used any of our builds. Put on one zero, their energies agreed within 0.13 meV per atom in nine of ten, but about one magnetic run in fifty ended in another state."}, "notes": ["A learned potential took the relaxation's first steps, and DFT finished it. No distortion of lower symmetry was looked for, except any that an order of spins or orbitals brings, so the crystal may be unstable against one.", "The values with spin–orbit coupling rest on a further run, with no atom moved and the spins started along c. All the others leave it out.", "The hull is built from a list of measured and predicted phases of these elements, in the same method. Most of those were relaxed by a learned potential and then loosely by DFT, which in a few left the potential's cell as it was.", "In our tests the cohesive energies of 22 transition metals missed by 0.4 eV per atom on average, and a compound carries its elements' errors in proportion.", "The states at the Fermi level are averaged over about 0.1 eV.", "A label such as Ni1 counts that element's sites, in the structure's order.", "The formation energy is relative to antiferromagnetic bcc Cr, ferromagnetic fcc Ni and fcc Ir.", "Our list of phases has no other structure of this formula, so none was compared.", "r²SCAN puts the magnetic metals Cr, Fe and Co too low in energy beside many of their compounds, so one that has been made can seem unstable, most of all where that element is among its competing phases. In our tests, the formation energies of CoSb, Co₂P, Zr₂Co, HfCo₂, FeGe, FeSi and Cr₃Si lay about 0.1 to 0.2 eV per atom above measured ones, but those of Pt's alloys with Cr or Fe (CrPt₃, FePt, FePt₃ and Fe₃Pt) lay about as far below.", "r²SCAN can give a metal moments that are too large, or that the real one lacks, and can choose the wrong order."], "caution": "Some of these results are doubtful; see the notes after them.", "values": {"formation_energy_eV_per_atom": 0.007, "energy_above_hull_meV_per_atom": 100, "cohesive_energy_eV_per_atom": 5.12, "band_gap_eV": 0.0, "states_at_fermi_level_per_eV_per_atom": 1.08, "unenhanced_sommerfeld_coefficient_mJ_per_K2_per_mol_of_atoms": 2.54, "density_g_per_cm3": 12.69, "volume_Å3_per_atom": 11.94, "magnetic_order": "ferrimagnetic", "kind_of_order_is_decided_in_this_method": false, "net_moment_μB_per_formula_unit": 3.43, "formation_energy_with_spin_orbit_eV_per_atom": -0.001, "band_gap_with_spin_orbit_eV": 0.0, "states_at_fermi_level_with_spin_orbit_per_eV_per_atom": 1.1, "dimensions_of_bonding": 3, "is_polar": false, "nearest_neighbours_Å": {"Ni–Ir": 2.52, "Cr–Ni": 2.56}, "neighbours": {"Cr": "6 Ni (2 at 2.56 and 4 at 2.59 Å), 4 Ir at 2.57 Å and 2 Cr at 2.60 Å [cuboctahedron]", "Ni1": "2 Cr at 2.56 Å, 6 Ni (4 at 2.56 and 2 at 2.60 Å) and 4 Ir at 2.57 Å [cuboctahedron]", "Ni2": "4 Ir (2 at 2.52 and 2 at 2.57 Å) and 8 Ni at 2.53 to 2.60 Å [cuboctahedron]", "Ni3": "2 Ir at 2.52 and 2.59 Å, 8 Ni at 2.53 to 2.60 Å and 2 Cr at 2.59 Å [cuboctahedron]", "Ir": "8 Ni (3 at 2.52, 4 at 2.57 and 1 at 2.59 Å), 2 Cr at 2.57 Å and 2 Ir at 2.60 Å [cuboctahedron]"}, "lowest_mixture_of_other_formulas": [{"formula": "Ni", "share_of_atoms": 0.625}, {"formula": "CrIr3", "space_group": "Pm-3m", "share_of_atoms": 0.25, "formation_energy_eV_per_atom": -0.249, "structure_is_from": "the Materials Project"}, {"formula": "CrIr", "space_group": "Pmma", "share_of_atoms": 0.125, "formation_energy_eV_per_atom": -0.249, "structure_is_by_analogy": true}], "energy_above_that_mixture_meV_per_atom": 100}, "structure": {"cell": {"a": 5.112, "b": 14.347, "c": 2.605}, "sites": [["Cr", "2a", 0, 0, 0], ["Ni", "2c", 0, 0.5, 0], ["Ni", "4g", 0.0003, 0.2472, 0], ["Ni", "4h", 0.2442, 0.373, 0.5], ["Ir", "4h", 0.2513, 0.1261, 0.5]], "relaxed_in": "r²SCAN", "before_relaxation": {"source": "a calculated one from the Alexandria database", "space_group": "Pbam", "cell": {"a": 5.138, "b": 14.294, "c": 2.619}, "sites": [["Cr", "2a", 0, 0, 0], ["Ni", "2c", 0, 0.5, 0], ["Ni", "4g", 0.0019, 0.2486, 0], ["Ni", "4h", 0.2483, 0.3771, 0.5], ["Ir", "4h", 0.2466, 0.1234, 0.5]]}}, "notes_on_the_results": {"notes": ["The magnetic order is undecided, since the runs disagree on how the lowest states rank."]}, "run_times": {"relaxation_and_ground_state": ["The learned potential PET-OMat, first guess at the structure, which DFT may not use (16 atoms): 8 s on 4 vCPUs (Intel Xeon).", "r²SCAN single point, 2 runs (16 atoms): 39 s (220 k-points, light settings) and 51 s (56 k-points, spin-polarised) on 4 vCPUs (Intel Xeon).", "r²SCAN single point, 11 runs (spin-polarised): from 28 s (16 atoms, 220 k-points, light settings) to 2.8 min (32 atoms, 120 k-points, light settings) on 16 vCPUs (Intel Xeon), summing to 12 min.", "r²SCAN relaxation, 5 runs (spin-polarised): from 52 s (16 atoms, 200 k-points, 4 steps) to 3.2 min (32 atoms, 100 k-points, 5 steps) on 16 vCPUs (Intel Xeon), summing to 8.6 min.", "r²SCAN single point, 5 runs (spin-polarised, light settings): from 1.7 min (32 atoms, 120 k-points) to 16 min (16 atoms, 220 k-points) on 16 vCPUs, summing to 25 min.", "r²SCAN single point (64 atoms, 60 k-points, spin-polarised, light settings): 24 min on 32 vCPUs (Intel Xeon).", "r²SCAN single point, with its SCF unconverged (64 atoms, 60 k-points, spin-polarised, light settings): 21 min on 16 vCPUs (Intel Xeon).", "r²SCAN single point with band energies (32 atoms, 240 k-points, bands at 144 k-points, spin-polarised): 4.1 min on 16 vCPUs (Intel Xeon).", "r²SCAN single point with density of states (32 atoms, 50 k-points, 400-point k-mesh for the density of states, spin-polarised): 1.8 min on 16 vCPUs (Intel Xeon).", "r²SCAN+SOC single point with density of states (32 atoms, 50 k-points, 400-point k-mesh for the density of states): 7.3 min on 16 vCPUs (Intel Xeon).", "Together these used 34 vCPU-hours."]}}